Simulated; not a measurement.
{"formula": "Rb2Te3", "space_group": "Pnma", "property": "band gap", "method": {"name": "HSE06, without phonons or spin–orbit coupling, but for the values that name the coupling", "program": "dft", "known_error": "In our tests on 150 semiconductors to which it gave 1 to 4 eV, HSE06 missed the measured gap by 0.3 eV on average, and was up to about 1 eV too narrow in ionic ones."}, "notes": ["HSE06's band edges were sought on its k-mesh, at points where the ground state's bands lie at or near their edges, and where its own levels pointed to a narrower gap. So a place that symmetry doesn't fix is usually taken from those bands, and is only rough.", "The change that spin–orbit coupling makes to the gap is from HSE06 made self-consistent with it.", "Coordinates of k are in the reciprocal axes of the conventional cell."], "structure": {"cell": {"a": 16.203, "b": 10.618, "c": 4.646}, "sites": [["Rb", "8d", 0.1234, 0.0314, 0.2188], ["Te", "4c", 0.0139, 0.25, 0.7024], ["Te", "4c", 0.2413, 0.25, 0.7822], ["Te", "4c", 0.376, 0.25, 0.1744]], "relaxed_in": "r²SCAN+rVV10", "starting_structure": "a measured one from the Crystallography Open Database"}, "values": {"band_gap_eV": 1.39, "gap_type": "indirect", "valence_top_at": "near k = (0.17, 0, 0)", "conduction_bottom_at": "near k = (0, 0, 0.22)", "least_direct_gap_eV": 1.63, "least_direct_gap_at": "near k = (0, 0, 0.15)", "band_gap_with_spin_orbit_eV": 1.36, "least_direct_gap_with_spin_orbit_eV": 1.46}, "ground_state": {"method": "r²SCAN+rVV10", "program": "dft", "energy_above_hull_meV_per_atom": 0, "band_gap_eV": 0.93, "band_gap_with_spin_orbit_eV": 0.92, "magnetic_order": "none"}, "run_times": {"this_property": ["HSE06 single point with band energies, 2 runs (20 atoms): 24 s (10 k-points, bands at 6 k-points) and 26 s (6 k-points, bands at 3 k-points) on 32 vCPUs (AMD EPYC).", "HSE06+SOC single point with band energies (20 atoms, 6 k-points, bands at 3 k-points): 2.4 min on 32 vCPUs (AMD EPYC).", "Together these used 1.7 vCPU-hours."]}}